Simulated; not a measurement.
{"formula": "Na2Ta4O11", "space_group": "R-3c", "property": "relaxed structure and ground state", "method": {"name": "RPBE", "program": "dft", "in_general": "The crystal is relaxed with density functional theory in a plane-wave PAW code, using RPBE, a GGA functional, with spin. DFT starts from a learned potential's guess (PET-MAD or PET-OMat) where that lies near the starting structure, and from the starting structure too where the guess goes far. A few collinear magnetic orders are tried wherever a moment survives, and the relaxation keeps the starting symmetry unless such an order lowers it. All this is at 0 K, for perfectly ordered crystals, without zero-point energy, spin–orbit coupling, a Hubbard U or long-range dispersion forces."}, "structure": {"cell": {"a": 6.317, "c": 37.172}, "sites": [["Na", "12c", 0, 0, 0.1659], ["Ta", "6b", 0, 0, 0], ["Ta", "18e", 0.3604, 0, 0.25], ["O", "12c", 0, 0, 0.0936], ["O", "18e", 0.7556, 0, 0.25], ["O", "36f", 0.0315, 0.2755, 0.5309]], "relaxed_in": "RPBE", "starting_structure": "a measured one from the Crystallography Open Database", "before_relaxation": {"space_group": "R-3c", "cell": {"a": 6.198, "c": 36.56}, "sites": [["Na", "12c", 0, 0, 0.1676], ["Ta", "6b", 0, 0, 0], ["Ta", "18e", 0.3661, 0, 0.25], ["O", "12c", 0, 0, 0.0939], ["O", "18e", 0.75, 0, 0.25], ["O", "36f", 0.0327, 0.2723, 0.5309]]}}, "values": {"volume_Å3_per_atom": 12.59, "density_g_per_cm3": 7.33, "formation_energy_eV_per_atom": -2.575, "band_gap_eV": 3.48, "least_direct_gap_eV": 3.58, "magnetic_order": "none"}, "measured": ["Measured at 293 K: a = 6.198 Å and c = 36.560 Å (Revue de Chimie Minerale 22, 817, 1985; COD 1518102). The relaxed volume is 5.6% larger. In the measured cell, the relaxed fractional coordinates put every atom within 0.07 Å of its measured place."], "notes_on_the_results": {"notes": ["Relaxed Na₂Ta₄O₁₁: space group R-3c, 34 atoms in the primitive cell, 12.59 Å³ per atom, 7.33 g/cm³", "Neighbours: Na has 7 O (3 at 2.51, 1 at 2.69 and 3 at 2.77 Å). Ta1 has 6 O at 2.01 Å [TaO₆ octahedron]. Ta2 has 7 O (6 at 1.99 to 2.06 and 1 at 2.50 Å) [TaO₇ pentagonal bipyramid]. O1 has 3 Ta at 2.06 Å and 1 Na at 2.69 Å. O2 has 3 Ta (2 at 2.01 and 1 at 2.50 Å, the nearest two 157° apart). O3 has 2 Ta at 1.99 and 2.01 Å (136° apart) and 2 Na at 2.51 and 2.77 Å. The shortest Ta–Ta distance is 3.51 Å, Na–Ta 3.65 Å and Na–Na 3.65 Å.", "Formation energy: −2.575 eV per atom, from bcc Na (space group Im-3m), bcc Ta (space group Im-3m) and O₂ molecules.", "Magnetism: no moments survive from a start with parallel spins.", "Band gap (RPBE): 3.48 eV, indirect, from Γ to the zone-boundary point k = (0, 0.5, 1). The least direct gap is 3.58 eV, at the zone-boundary point k = (0, 0.5, 1). Here k is in the reciprocal axes of the conventional cell."]}, "run_times": {"this_calculation": ["The learned potential PET-MAD, first guess at the structure, which DFT may not use (34 atoms): 15 s on 4 vCPUs (AMD EPYC).", "RPBE single point, 2 runs (34 atoms): 18 s (100 k-points) and 20 s (32 k-points, spin-polarised) on 4 vCPUs (Intel Xeon).", "RPBE relaxation (34 atoms, 32 k-points, 7 steps): 13 s on 16 vCPUs (Intel Xeon).", "RPBE single point with band energies (34 atoms, 25 k-points, bands at 39 k-points): 6 s on 16 vCPUs (AMD EPYC).", "RPBE single point with band energies (34 atoms, 25 k-points, bands at 21 k-points): 20 s on 4 vCPUs (Intel Xeon).", "Together these used 9.9 vCPU-minutes."]}}